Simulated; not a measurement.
{"formula": "Ba2InSbO6", "space_group": "Fm-3m", "property": "Bader charges", "method": {"name": "r²SCAN, with Bader's analysis of the density", "program": "our DFT code", "known_error": "In our tests on over 100 crystals, our DFT code's and VASP's mean charges of an element differed by 0.01 e in the median, and by about 0.3 e at most, in perchlorates, where our DFT code's match a calculation with all the electrons."}, "notes": ["A Bader charge is not an oxidation state: in a salt it's usually smaller, and in an alloy it also counts how the atoms share the space.", "Our own script averages the atoms' charges, and gives any maximum of the density on a bond between two like atoms of a non-metal or metalloid to those atoms.", "The values leave out spin–orbit coupling.", "The remaining notes are on the crystal's structure and ground state.", "The gap of an oxide of Zn, Cd, In or tetravalent Sn in r²SCAN is often half the real one."], "values": {"mean_charges_e": {"Ba": 1.59, "In": 2.03, "Sb": 3.06, "O": -1.38}, "mean_basin_volumes_Å3": {"Ba": 21.9, "In": 10.9, "Sb": 8.7, "O": 13.2}}, "structure": {"cell": {"a": 8.291}, "sites": [["Ba", "8c", 0.25, 0.25, 0.25], ["In", "4a", 0, 0, 0], ["Sb", "4b", 0.5, 0.5, 0.5], ["O", "24e", 0.26, 0, 0]], "relaxed_in": "r²SCAN", "starting_structure": "a calculated one from the Materials Cloud three-dimensional crystals database, as copied in the data set Massive Atomic Diversity"}, "ground_state": {"method": "r²SCAN", "program": "our DFT code", "energy_above_hull_meV_per_atom": 0, "magnetic_order": "none"}, "run_times": {"this_property": ["Our DFT code, r²SCAN single point with Bader charges (10 atoms, 7×7×7 k-mesh): 6 s on 4 vCPUs (AMD EPYC)."]}}